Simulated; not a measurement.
{"property": "core-level binding energies and their shifts (XPS)", "surface": "bare Si(100), with buckled dimers (p(2×2))", "species": "SiHMe3 (trimethylsilane), adsorbed whole. 1 of its H is bonded to 1 Si of the surface.", "structure_from": "r²SCAN+rVV10 in our DFT code relaxed it, after a search with a learned potential. It's the lowest structure found in which the adsorbate stays whole, and its reactions, which may lead lower, weren't searched for. In that functional it lies at -0.89 eV from the clean slab and the free adsorbate.", "series": ["Core levels after adsorption of trimethylsilyl compounds, Me3SiX, on bare Si(100), with buckled dimers (p(2×2)), changing the group X", "Core levels after adsorption of the methylsilanes on bare Si(100), with buckled dimers (p(2×2)), changing the number of methyl groups", "Core levels after adsorption of SiHMe3 on the bare (100) faces of group IV, changing the crystal", "Core levels after adsorption of SiHMe3 on Si(100), changing how the surface is ended"], "slab": "The slab was cut from the bulk crystal, with 7 atomic layers and an H-capped back. The lowest 2 layers and their H are held. Here its cell has 57 Si, 26 H and 3 C in all, on 1.18 nm², which makes 0.85 of the added species per nm². The p(2×2) buckling stands in for the real face's closely related c(4×2).", "definition": "A binding energy is the energy that takes one electron out of that atom's core shell, with the other electrons relaxed and the nuclei held, as in the main line of an X-ray photoelectron spectrum (XPS). It counts from the clean face's vacuum level, with the substrate's own lines held where they are on the clean face, as spectra are aligned in practice. A measured spectrum counts from the sample's Fermi level, and so lies several eV lower, so it's the distances between the lines here, the substrate's included, that compare with one. A shift is this line less the other, so that a positive one is a higher binding energy. Its initial-state part is the change in the depth of the shell's Kohn–Sham level without a hole, and its final-state part is the rest, which is negative where the hole is better screened. Satellites, multiplets and vibrations are left out.", "method": "Plane-wave PAW DFT in VASP 6.6.1, in r²SCAN, HSE06 and PBEsol, all on that one structure, with a cutoff of 450 eV, real-space projectors, Gaussian smearing of 0.05 eV, a shifted 2×2 mesh, and the Coulomb kernel cut off across the vacuum. The PAW files are Si_GW, H and C. Each energy is the difference of two self-consistent total energies, with and without the hole (ΔSCF). The hole is spherical and has no spin, and the rest of the core is frozen. The runs have no spin. The electron leaves the slab. Our own classical correction turns the thin slab, with a hole in every cell, into a thick solid with one hole. It treats the hole as a charge in a layered dielectric (after Komsa and Pasquarello, Phys. Rev. Lett. 110, 095505, 2013), whose permittivity is the slab's own answer to a field in r²SCAN. With a hole the bands' fillings are held, with few or no empty bands, so VASP's warnings of too few bands and of their order are expected. The energy is minimised until a step gains under 3 meV, or for at most 16 steps (twice, if those still gain over 30), in PBEsol from the ground state's orbitals, and then in each other functional from the last one's. That aims at the state which grows out of the ground state, though where the hole pulls an empty level down, electrons can drift into it. HSE06 took one point of that mesh, plus r²SCAN's change from there to the whole mesh. Charges are Bader's, from critic2, and count the hole's own. They're only a rough guide to a shift, since a hole makes its atom's basin swell, and the border between two atoms of one element moves easily. So a species' gain of Bader electrons overstates what the hole draws from the slab, most of all where its atom is bonded to the surface. A bond here is a distance within about 0.4 Å of the sum of two covalent radii.", "scale": "The calculation gives only differences, so each functional is made to match one measured line of each element, which no shift depends on: Si 2p3/2 at 107.1 eV in SiH4 gas (our estimate from the 107.3 eV that Ozaki et al., 2016 give for Si 2p, which we take for the doublet's centre); C 1s at 290.84 eV in CH4 gas (as given by Wang and Chong, 2025).", "known_errors": "Our lab check was on bare and ended faces of Si, Ge, diamond and SiC, small organic molecules on Si and Ge, and bare III–V faces. r²SCAN missed 31 measured shifts between two lines of one element in one sample by 0.12 eV on average, or 25% of their mean size (HSE06 by 0.12 eV and PBEsol by 0.14 eV), and by 0.6 at most, and had the right sign in 24 of the 25 of 0.2 eV or more. It missed 6 distances between lines of unlike elements by 0.17 eV on average, or 0.06% (HSE06 by 0.16 eV and PBEsol by 0.24 eV), and by 0.3 at most. In a change of those from one species or surface to another it missed by 0.23 eV, or 25% of the changes' mean size. That met our own marks. It had no case like this one, with such a species on this sort of substrate, so these values' errors may be larger. On the molecules by which we chose the PAW files, r²SCAN's shifts differed on average from those of all-electron PySCF, whose whole core relaxes, by 0.18 eV for Si (7%; 6 molecules; 0.11 eV in the final-state part alone) and 0.05 eV for C (1%; 10 molecules; 0.03 eV in the final-state part alone). In tests on a few insulators and semiconductors, a line moved by 0.03 eV on average and 0.16 at most with the holes twice as far apart, at the same coverage (21 holes, in PBEsol); by 0.03 eV on average and 0.10 at most with a thicker slab (9 holes, in PBEsol); by 0.01 eV on average and 0.08 at most with a finer k-mesh (15 holes, in PBEsol); by 0.03 eV on average and 0.13 at most with a cutoff of 600 eV and exact projectors (9 holes, in r²SCAN). No shift of a surface species from a free molecule was checked against measurements, and such a one also has the error of the face's vacuum level. The lines are for this coverage, and include the field of the species in the other cells. In three PBEsol tests outside metals, a quarter of the coverage moved a line by 0.14 to 0.37 eV, or 14 to 27% of the species' change to the vacuum level. A line also depends on its structure: bonds 0.02 Å shorter moved one molecule's Hf 4f by 0.22 eV.", "substrate": {"about": "Its own lines are of a hole on one atom near the clean slab's middle, which is only 4 Å under its outermost atoms, moved by their initial-state shifts to the mean of that element's atoms there.", "binding_energy_eV": {"Si 2p3/2": {"r²SCAN": 104.24, "HSE06": 104.29, "PBEsol": 104.34}}, "standard_deviation_of_those_atoms'_levels_in_r²SCAN_eV": {"Si": 0.17}, "electronic_permittivity_in_the_slab's_middle_in_r²SCAN": 12.7, "change_of_the_vacuum_level_from_the_clean_face's_in_r²SCAN_eV": -1.02}, "lines": [{"line": "Si 2p3/2", "atom": "Si1", "which_is": "Si in SiHMe3, bonded to H and 3 C", "atoms_like_it_with_itself": 1, "bond_lengths_ang": {"H": [1.58], "C": [1.85, 1.85, 1.85]}, "height_over_the_clean_face's_outermost_heavy_atom_ang": 2.4, "doubt": "Its energy was slow to settle, probably as electrons drifted into a level that the hole pulls down. So every functional's value may include some or all of that transfer, and a measured line may be split, or lie higher. ", "binding_energy_eV": {"r²SCAN": 105.98, "HSE06": 106.07, "PBEsol": 105.87}, "shifts": [{"from": "the substrate's own line", "eV": {"r²SCAN": 1.74, "HSE06": 1.78, "PBEsol": 1.53}, "initial-state_part_in_r²SCAN_eV": 0.68, "final-state_part_in_r²SCAN_eV": 1.06}, {"from": "free SiHMe3's Si bonded to H and 3 C", "eV": {"r²SCAN": 0.02, "HSE06": 0.09, "PBEsol": -0.13}, "initial-state_part_in_r²SCAN_eV": 2.14, "final-state_part_in_r²SCAN_eV": -2.12}], "in_r²SCAN": {"bader_charge_without_and_with_the_hole_e": [2.73, 1.66], "species'_gain_of_bader_electrons_with_the_hole": 0.29, "correction_for_the_hole's_images_already_included_eV": 2.84}}, {"line": "C 1s", "atom": "C2", "which_is": "C in SiHMe3, bonded to 3 H and Si", "atoms_like_it_with_itself": 3, "bond_lengths_ang": {"H": [1.09, 1.09, 1.09], "Si": [1.85]}, "height_over_the_clean_face's_outermost_heavy_atom_ang": 2.4, "binding_energy_eV": {"r²SCAN": 289.54, "HSE06": 289.56, "PBEsol": 289.51}, "shifts": [{"from": "free SiHMe3's C bonded to 3 H and Si", "eV": {"r²SCAN": -0.38, "HSE06": -0.37, "PBEsol": -0.48}, "initial-state_part_in_r²SCAN_eV": 1.34, "final-state_part_in_r²SCAN_eV": -1.72}], "in_r²SCAN": {"bader_charge_without_and_with_the_hole_e": [-0.85, -1.45], "species'_gain_of_bader_electrons_with_the_hole": 0.16, "range_of_the_like_atoms'_initial-state_shifts_from_this_one_eV": [0.0, 0.11], "correction_for_the_hole's_images_already_included_eV": 2.93}}, {"line": "Si 2p3/2", "atom": "Si3", "which_is": "surface Si bonded to H and 3 Si", "atoms_like_it_with_itself": 1, "bond_lengths_ang": {"H": [1.69], "Si": [2.35, 2.35, 2.41]}, "height_over_the_clean_face's_outermost_heavy_atom_ang": -0.5, "binding_energy_eV": {"r²SCAN": 104.9, "HSE06": 105.02, "PBEsol": 104.92}, "shifts": [{"from": "the substrate's own line", "eV": {"r²SCAN": 0.65, "HSE06": 0.73, "PBEsol": 0.58}, "initial-state_part_in_r²SCAN_eV": 0.63, "final-state_part_in_r²SCAN_eV": 0.02}], "in_r²SCAN": {"bader_charge_without_and_with_the_hole_e": [-0.04, -0.81], "correction_for_the_hole's_images_already_included_eV": 2.4}}], "agreement_of_the_functionals": {"shifts_whose_sign_they_agree_on": 3, "shifts_whose_sign_they_disagree_on": 0, "other_shifts_within_0.1_eV_of_zero_in_one_or_more": 1, "their_mean_span": "0.18 eV, or 26% of the shifts' mean size"}, "clean_face's_top_atoms'_binding_energies_in_r²SCAN_eV": ["Si bonded to 3 Si, 0.0 Å deep: 103.74", "Si bonded to 4 Si, 1.5 Å deep: 104.27", "Si bonded to 3 Si, 0.7 Å deep: 104.46"], "structure": {"about": "In Å, with z along the outward normal. The atoms with lines are numbered, and the rest of the species and the slab's nearest atoms follow.", "cell_ang": [[10.872, 0.0, 0.0], [0.0, 10.872, 0.0], [0.0, 0.0, 24.0]], "atoms": ["Si1 0.00 0.00 0.00", "C2 1.81 0.40 0.05", "Si3 -1.01 1.03 -2.93", "H -0.45 0.47 -1.44", "C -0.38 -1.81 0.02", "H -1.45 -2.00 -0.10", "H -0.05 -2.24 0.97", "H 0.15 -2.33 -0.78", "C -1.06 1.03 1.12", "H -2.12 0.84 0.94", "H -0.88 2.10 0.96", "H -0.83 0.80 2.16", "H 1.99 1.47 -0.06", "H 2.23 0.07 1.00", "H 2.34 -0.13 -0.75", "Si -1.88 -0.94 -3.88", "Si 0.96 1.90 -3.88", "Si -2.66 2.68 -2.34", "Si -3.54 -1.86 -2.44", "Si 2.80 -2.78 -2.42", "Si 1.88 3.56 -2.44", "Si -3.09 0.40 -5.39", "Si -0.37 3.11 -5.39", "Si -4.28 1.77 -3.85", "Si -1.74 4.30 -3.85", "Si 1.13 -3.68 -3.87", "Si 3.70 -1.11 -3.87"]}, "run_times": ["the ground state of a slab in VASP, in PBEsol and then r²SCAN, with its answer to a field (86 atoms): 304 s on 16 vCPUs (AMD EPYC).", "the ground state of a slab in VASP, in PBEsol and then r²SCAN and then HSE06 (86 atoms): 557 s on 16 vCPUs (AMD EPYC).", "a core hole of a slab in VASP, in PBEsol and then r²SCAN, 3 runs (86 atoms): 244 to 335 s each on 16 vCPUs (AMD EPYC).", "a core hole of a slab in VASP, in PBEsol and then r²SCAN and then HSE06, 3 runs (86 atoms): 278 to 560 s each on 16 vCPUs (AMD EPYC, Intel Xeon)."]}